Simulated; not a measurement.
{"formula": "NaInGe", "space_group": "F-43m", "property": "optical response and colour of a metal", "method": {"name": "r²SCAN", "program": "dft", "known_error": "In our tests on 21 metals, its reflectance near 633 nm missed the measured one by 4 percentage points in the median, but by 19 to 28 in copper, TiN and AuAl₂, and in an earlier test by 38 in VN."}, "notes": ["The spectrum is that of independent particles, without local fields or spin–orbit coupling. The free electrons' damping isn't calculated, but taken as 0.1 eV. The transitions between bands are smeared by 0.1 eV, and their lifetimes, which would smooth peaks and dips, are left out.", "A reflectance is a flat surface's at normal incidence, and the colour is that of its mirror reflection in daylight. They and ε are means over polarisations. The film is free-standing and has that mean ε, and the sunlight is AM1.5G. The sphere is far smaller than the wavelength, and a value for a range is a mean over photon energy. The dip is the lowest clear local minimum from 390 to 750 nm, and its place is only rough."], "caution": "Some of these results are doubtful; see the notes after them.", "values": {"unscreened_plasma_energy_of_free_electrons_eV": null, "lowest_plasmon_eV": null, "interband_onset_eV": null, "reflectance_percent": {"450 nm": 53, "550 nm": 40, "633 nm": 42, "650 nm": 42}, "permittivity_at_633_nm": {"ε1": 9.4, "ε2": 14}, "dip_in_reflectance": {"wavelength_nm": 560, "reflectance_percent": 40}, "interband_ε2": {"0.5 eV": 6.3, "0.75 eV": 8.5, "1 eV": 19, "1.25 eV": 26, "1.5 eV": 20, "2 eV": 13, "3 eV": 40, "5 eV": 5.0}, "colour_CIELAB": {"L*": 71, "a*": 5, "b*": -12, "C*": 13}, "sunlight_absorbed_by_an_opaque_piece_percent": 51, "daylight_through_a_10_nm_film_percent": 31, "absorption_of_a_small_sphere_in_water_um2_per_um3": {"400 to 700 nm": 7.4, "700 to 1350 nm": 4.1}, "mean_interband_ε2_from_800_to_2500_nm": 17}, "structure": {"cell": {"a": 6.602}, "sites": [["Na", "4a", 0, 0, 0], ["In", "4b", 0.5, 0.5, 0.5], ["Ge", "4c", 0.25, 0.25, 0.25]], "relaxed_in": "r²SCAN", "starting_structure": "a calculated one from the Open Quantum Materials Database"}, "ground_state": {"method": "r²SCAN", "program": "dft", "energy_above_hull_meV_per_atom": 14, "magnetic_order": "none"}, "notes_on_the_results": {"notes": ["In this method it is a semimetal, whose few free carriers depend on how the Fermi level is smeared. Their plasma energy comes out about 0.4 eV, which is too rough to count as a value, and the plasmon gets none either.", "Up to 8 eV, the mean ε₂ of the transitions between bands has local peaks of 28 at 1.2 eV and 40 at 3.0 eV. It is already over 1 at 0.3 eV, the lowest energy that is looked at, so no onset is given.", "Between 0.5 and 5 eV, a small sphere of it in water absorbs with its most prominent peak at 4.04 eV, where its cross-section for each volume is 42 μm² per μm³ and ε is −4.6 + 10i. By 5 eV that cross-section has risen further, to 85. The sphere's plasmon needs ε₁ near −3.5 and a small ε₂.", "The remaining notes are on the crystal's structure and ground state.", "The crystal lies 14 meV per atom above another structure of this formula, one from Alexandria in space group P6_3mc.", "The ground state's bands, in r²SCAN, touch or overlap only slightly, and that functional can close a real gap."]}, "run_times": {"this_property": ["r²SCAN single point with independent-particle optics (3 atoms, 9×9×9 k-mesh, 40 bands, k·p interpolation between the k-points): 16 s on 4 vCPUs (Intel Xeon)."]}}